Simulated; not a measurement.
{"formula": "Y2(CO3)3", "space_group": "I2_13", "property": "point defect", "of": {"defect": "Ca on Y's site"}, "method": {"name": "r²SCAN supercell at one k-point, searched from several starting structures in PBEsol, relaxed in VASP, given its energies by single points in our DFT code, corrected for its size, and set against HSE06's band edges", "program": "VASP 6.6.1 for the supercells' structures, with our DFT code for their energies, our DFT code for the band edges and the permittivity, and pydefect 0.10.1 for the correction", "known_error": "Twenty-four acceptors' levels were 0.26 eV from measured ones on average, and mostly too deep, and localised holes were up to 0.8 eV too deep; formation energies were 0.5 eV off for Schottky and Frenkel pairs, nearly all in halides, and a like calculation of neutral oxygen vacancies was 0.8 eV off. All those tests but the oxygen vacancies' had VASP's energies for the supercells, and not our DFT code's. The cells weren't relaxed again in our DFT code, which would usually change the energies only slightly. A capture's relaxation and emission peak are more sensitive to that."}, "notes": ["The remaining notes are on the crystal's structure and ground state.", "The gap in r²SCAN is typically 20 to 30% too narrow, by our tests."], "caution": "Some of these results are doubtful; see the notes after them.", "structure": {"cell": {"a": 9.12}, "sites": [["Y", "8a", 0.0281, 0.0281, 0.0281], ["C", "12b", 0.3371, 0, 0.25], ["O", "12b", 0.4778, 0, 0.25], ["O", "24c", 0.0032, 0.3723, 0.2694]], "relaxed_in": "r²SCAN", "starting_structure": "a guess, made by putting other elements into another crystal's structure, and relaxing or resizing it with learned potentials"}, "values": {"host_band_gap_eV": 7.73, "stable_charges": [0, -1], "further_charges_may_be_stable": true, "transition_levels": [{"charges": "0/-1", "above_valence_band_eV": 2.17, "below_conduction_band_eV": 5.56, "kind": "hole localised at the defect"}], "formation_energy_with_fermi_level_at_valence_band_top_eV": {"0": 1.29, "-1": 3.46}, "formation_energy_with_fermi_level_in_mid_gap_eV": -0.41, "growth_for_these_energies": {"favours_the_defect": "most", "chemical_potentials_from_elements_at_0_K_eV": {"Ca": -6.97, "Y": -9.24}, "in_equilibrium_with": ["O₂ gas at 1000 K and 1 bar", "solid CO₂ from the Materials Project", "solid CaCO₃ from the Materials Project"]}, "unpaired_electrons": {"0": 1, "-1": 0}, "capture_of_a_carrier": {"charge_before": 0, "captures": "electron", "zero_phonon_line_eV": 5.56, "relaxation_energy_eV": 1.92, "mean_phonon_energy_meV": 72, "huang_rhys_factor": null, "classical_barrier_to_nonradiative_capture_eV": 1.72, "emission_peak_if_radiative_eV": 3.63, "emission_width_at_300_K_eV": 0.93}}, "ground_state": {"method": "r²SCAN", "program": "our DFT code", "energy_above_hull_meV_per_atom": 0, "magnetic_order": "none"}, "notes_on_the_results": {"notes": ["Charges from +3 to −1 were calculated, in a supercell of 112 atoms whose images lie 12.9 Å apart. There, at one mean-value k-point, away from Γ, VASP relaxed 18 defect structures with PBEsol, and then, with r²SCAN, the best at each charge that the defect held. A relaxation stops, often at its first step in the second functional, once it is predicted to gain under 4 meV more in the first or 8 meV in the second, and that gain is counted. One that runs out of steps may have up to 50 meV left. The size correction (after Kumagai and Oba) uses a static permittivity of 7.4.", "Aligned by the mean electrostatic potential, HSE06's valence-band top lies 0.86 eV below r²SCAN's, and its conduction-band bottom 0.44 eV above r²SCAN's, whose gap is 6.43 eV with the supercell's settings. Unless it is said below, a deep level stays put while those edges move, so its depth changes by that edge's shift.", "The formation energies and levels are from single points in our DFT code with r²SCAN, at the same k-point, on the structures that VASP relaxed: the perfect cell's and the defect's at charges of +3, +2, +1, 0 and −1, and also as the trapped hole distorts it. The elements' energies are our DFT code's too, as the chemical potentials are. The structures, the spins, the orbitals that decide which states count and the relaxation that follows a capture are VASP's. So are r²SCAN's own gap and band edges above, and the energy by which the perfect crystal traps a carrier, which therefore compares only roughly with the energies here.", "At the level (0/−1) the hole is localised on a single O (one with 1 C and 2 Y neighbours). Its energy is taken from the orbital that it empties, in the distorted cell with that orbital filled, since r²SCAN would spread it out, and moves with the valence-band top from r²SCAN to HSE06. It isn't known whether the defect can turn positive, since no starting structure put a second hole into the first one's distortion.", "At a charge of −1, it has 9 O at 2.40 to 2.64 Å and 3 C at 2.88 Å, where Y had 9 O at 2.35 to 2.55 Å and 3 C at 2.83 Å. At a charge of 0 the defect has the localised hole. 63% of its orbital is on one O, with 31% in all on two more O nearby. The first O's bond to C, of 1.29 Å, hardly changes, and its 2 bonds to Y, of 2.34 Å, lengthen by between 0.22 and 0.96 Å. The O moves 0.89 Å relative to those neighbours.", "At a charge of 0 the defect can capture an electron from the conduction-band bottom, which frees 5.56 eV. The atoms then move, by 7.5 amu^½ Å in mass-weighted distance, and give 1.92 eV to phonons, so the emission peaks at 3.63 eV. Of that relaxation, 0.45 eV is the correction for the cell's size, mostly for the ions' polarisation beyond it. The motion and its forces are only those within the cell. By the forces that set off that motion, the phonons' mean energy is 72 meV, and so the Huang–Rhys factor is 27. That makes the band 0.88 eV wide at half its height in the cold, and 0.93 eV at 300 K. The two states' parabolas cross 1.7 eV up, which is the classical barrier to capture without light. Any error in HSE06's gap passes into these energies. Stiff modes rule the phonons' mean energy, and far softer ones the atoms' motion, so that Huang–Rhys factor can't be trusted. The electron is taken from its band's edge, though by this method it first traps itself in this crystal, by 1.74 eV, which would lower the zero-phonon line by as much. In our tests in GaN, this method's emission peaks were 0.15 to 0.9 eV too low.", "These further numbers aren't settled. States at a charge of +2 and +1 aren't counted, since this method can't put a further, loosely held hole on the same footing as the trapped first one. If they are counted, then by r²SCAN's own states, at +3, +2, +1, 0 and −1, without the trapped one, (+2/+1) lies 0.17 eV above the valence-band top, and (+1/0) lies 0.84 eV above the valence-band top.", "By this method a hole also traps itself in the perfect crystal, by 1.45 eV, so no more than the rest of its depth binds it to the defect.", "O₂ is taken as no richer than at 1000 K and 1 bar, and all else is at 0 K. With the Fermi level less than 4.27 eV below the conduction-band bottom its energy is below zero, so it would form until it had pushed the Fermi level back.", "Only the nearest neighbours are listed, so longer bonds may be left out. HSE06 often makes so wide a gap too narrow, by a few tenths of an eV or, in the widest, by over 2 eV, so levels may lie further from one edge or both than is given, and one just inside the true gap may be missed. The edges' error also passes into the formation energies of charged states, and of those with a shallow or localised carrier."]}, "run_times": {"this_property": ["Our DFT code, r²SCAN single point (28 atoms, 3×3×3 k-mesh): 11 s on 4 vCPUs (AMD EPYC).", "Our DFT code, HSE06 single point with band energies (28 atoms, 3×3×3 k-mesh, bands at 3 k-points): 75 s on 16 vCPUs (AMD EPYC).", "Our DFT code, r²SCAN single point with band energies (28 atoms, 4×4×4 k-mesh, bands at 4 k-points): 17 s on 4 vCPUs (AMD EPYC).", "Our DFT code, r²SCAN DFPT Γ-point phonons, permittivity and Born charges with their ground state (28 atoms, 3×3×3 k-mesh, further k-points of its own for the field's response): 43 s on 16 vCPUs (AMD EPYC).", "pydefect, finite-size charge corrections, 32 runs: 1 to 3 s each on 4 vCPUs, summing to 69 s.", "Our DFT code, r²SCAN single point, 7 runs (112 atoms, 1 k-point): from 37 s (charged cell) to 2.1 min (spin-polarised) on 4 vCPUs (Intel Xeon), summing to 8.8 min.", "Our DFT code, r²SCAN single point with band energies (28 atoms, 4×4×4 k-mesh, bands at 14 k-points): 21 s on 4 vCPUs (Intel Xeon).", "Its runs, timed or not, include those on the perfect crystal, and any on an element, but not those behind its hull of competing phases."]}}